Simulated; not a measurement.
{"formula": "Y2Hf2Ir3", "space_group": "R-3m", "property": "relaxed structure and formation energy", "method": {"name": "r²SCAN", "program": "dft", "known_error": "On alloys and other crystals with few anions or none in our tests, it missed measured formation enthalpies by 0.05 eV per atom and volumes by 1.5% on average. Its competing phases and elements may have used any of our builds. Put on one zero, their energies agreed within 0.13 meV per atom in nine of ten, but about one magnetic run in fifty ended in another state."}, "notes": ["A learned potential took the relaxation's first steps, and DFT finished it. No distortion of lower symmetry was looked for, except any that an order of spins or orbitals brings, so the crystal may be unstable against one.", "The values with spin–orbit coupling rest on a further run, with no atom moved. All the others leave it out.", "The hull is built from a list of measured and predicted phases of these elements, in the same method. Most of those were relaxed by a learned potential and then loosely by DFT, which in a few left the potential's cell as it was.", "In our tests the cohesive energies of 22 transition metals missed by 0.4 eV per atom on average, and a compound carries its elements' errors in proportion.", "The states at the Fermi level are averaged over about 0.1 eV.", "A label such as Ir1 counts that element's sites, in the structure's order.", "The formation energy is relative to hcp Y (ferromagnetic in r²SCAN, unlike the real metal; the moments lower that metal by about 40 meV per Y atom), hcp Hf and fcc Ir.", "Our list of phases has no other structure of this formula, so none was compared."], "values": {"formation_energy_eV_per_atom": -0.965, "energy_above_hull_meV_per_atom": 0, "cohesive_energy_eV_per_atom": 7.01, "band_gap_eV": 0.0, "states_at_fermi_level_per_eV_per_atom": 0.31, "unenhanced_sommerfeld_coefficient_mJ_per_K2_per_mol_of_atoms": 0.72, "density_g_per_cm3": 12.61, "volume_Å3_per_atom": 20.92, "magnetic_order": "none", "formation_energy_with_spin_orbit_eV_per_atom": -0.963, "band_gap_with_spin_orbit_eV": 0.0, "states_at_fermi_level_with_spin_orbit_per_eV_per_atom": 0.31, "dimensions_of_bonding": 3, "is_polar": false, "nearest_neighbours_Å": {"Hf–Ir": 2.76, "Y–Ir": 2.92}, "neighbours": {"Y": "5 Ir (3 at 2.92, 1 at 3.00 and 1 at 3.24 Å), 3 Hf at 3.32 Å and 3 Y at 3.33 Å", "Hf": "7 Ir (3 at 2.76, 1 at 2.77 and 3 at 2.83 Å), 3 Hf at 3.31 Å and 3 Y at 3.32 Å", "Ir1": "6 Hf at 2.83 Å, 2 Y at 3.00 Å and 6 Ir at 3.19 Å", "Ir2": "4 Hf (3 at 2.76 and 1 at 2.77 Å), 4 Y (3 at 2.92 and 1 at 3.24 Å) and 3 Ir at 3.19 Å"}, "lowest_mixture_of_other_formulas": [{"formula": "HfIr", "space_group": "Cmcm", "share_of_atoms": 0.476, "formation_energy_eV_per_atom": -1.053, "structure_is_by_analogy": true}, {"formula": "Y5Ir3", "space_group": "P4/ncc", "share_of_atoms": 0.381, "formation_energy_eV_per_atom": -0.832, "structure_is_from": "the Materials Project"}, {"formula": "YHfIr", "space_group": "Pnma", "share_of_atoms": 0.143, "formation_energy_eV_per_atom": -0.851, "structure_is_by_analogy": true}], "energy_above_that_mixture_meV_per_atom": -25}, "structure": {"cell": {"a": 4.593, "c": 24.043}, "sites": [["Y", "6c", 0, 0, 0.1247], ["Hf", "6c", 0, 0, 0.3747], ["Ir", "3a", 0, 0, 0], ["Ir", "6c", 0, 0, 0.2595]], "relaxed_in": "r²SCAN", "before_relaxation": {"source": "a guess, made by putting other elements into another crystal's structure, and relaxing or resizing it with learned potentials", "space_group": "R-3m", "cell": {"a": 4.562, "c": 24.57}, "sites": [["Y", "6c", 0, 0, 0.1238], ["Hf", "6c", 0, 0, 0.3743], ["Ir", "3a", 0, 0, 0], ["Ir", "6c", 0, 0, 0.2609]]}}, "notes_on_the_results": {"notes": ["The relaxed crystal is itself among the listed phases, one built by analogy with a form of Er₂Y₂Ir₃.", "No lower state came from starting with parallel spins."]}, "run_times": {"relaxation_and_ground_state": ["The learned potential PET-MAD, first guess at the structure, which DFT may not use (7 atoms): 9 s on 4 vCPUs (AMD EPYC).", "r²SCAN single point, 5 runs (7 atoms): from 8 s (64 k-points, spin-polarised) to 19 s (722 k-points) on 4 vCPUs (AMD EPYC), summing to 67 s.", "r²SCAN relaxation (7 atoms, 256 k-points, 6 steps): 17 s on 4 vCPUs (AMD EPYC).", "r²SCAN single point with band energies (7 atoms, 338 k-points, bands at 154 k-points): 22 s on 4 vCPUs (AMD EPYC).", "r²SCAN single point with density of states (7 atoms, 196 k-points, 1,568-point k-mesh for the density of states): 20 s on 4 vCPUs (AMD EPYC).", "r²SCAN+SOC single point with density of states (7 atoms, 196 k-points, 1,568-point k-mesh for the density of states): 21 s on 16 vCPUs (AMD EPYC).", "Together these used 15 vCPU-minutes."]}}